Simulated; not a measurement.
{"formula": "ZnSiF6", "space_group": "R-3", "property": "refractive index and optical absorption", "method": {"name": "r²SCAN by independent particles, moved to HSE06's gap, without excitons, local fields, phonons or spin–orbit coupling", "program": "dft", "known_error": "In our tests on 54 crystals with direct gaps over 1.2 eV, it missed the refractive index measured below the gap by 3% on average, while Abbe numbers were about a quarter too high, and absorption near the edge was often only half the measured."}, "notes": ["The onsets rest on HSE06's gap, which is too narrow in such halides, and leave out excitons, which lower a real edge and so take back part of that error. In our tests on five, that gap lay from 1.5 eV under the measured edge of absorption to 0.3 above it.", "The remaining notes are on the crystal's structure and ground state.", "The gap of a halide in r²SCAN is typically 25 to 35% too narrow, by our tests."], "values": {"refractive_index_at_long_wavelengths": 1.42, "electronic_permittivity": 2.01, "refractive_index_at_589_nm": 1.42, "birefringence_at_long_wavelengths": 0.0, "birefringence_at_589_nm": 0.0, "abbe_number": 130, "onset_of_direct_absorption_at_1_per_μm_eV": 9.36, "onset_above_band_gap_eV": 0.75, "onset_of_direct_absorption_at_10_per_μm_eV": 9.84, "direct_absorption_at_589_nm_per_μm": 0, "efficiency_of_an_ideal_solar_cell_0.5_μm_thick_by_direct_absorption_percent": 0.0}, "structure": {"cell": {"a": 4.873, "c": 12.89}, "sites": [["Zn", "3a", 0, 0, 0], ["Si", "3b", 0, 0, 0.5], ["F", "18f", 0.0342, 0.4015, 0.2424]], "relaxed_in": "r²SCAN", "starting_structure": "a calculated one, made by putting other elements into a structure from the Materials Project or the Crystallography Open Database and relaxing it with the learned potential PET-OMat"}, "ground_state": {"method": "r²SCAN", "program": "dft", "energy_above_hull_meV_per_atom": 0, "magnetic_order": "none"}, "notes_on_the_results": {"notes": ["Every transition is moved up by 1.74 eV, which makes the least direct gap 8.77 eV, as in HSE06. The band gap in HSE06 is 8.60 eV, and without phonons nothing is absorbed between the two.", "The transition across r²SCAN's least direct gap, at Γ, is forbidden or nearly so: its Kane energy 2|p|²/m is under 0.01 eV. The first transition at that point whose mean Kane energy is 1 eV or more lies 0.79 eV higher.", "Direct absorption that is under 1 per μm, but can still matter in a thick piece, begins at the least direct gap of 8.77 eV.", "The polarisations' onsets lie close together: their spread, from where one reaches 1 per μm to where all do, is 0.07 eV.", "Up to 16 eV, the mean ε₂, smoothed, has peaks of 0.84 at 11.3 eV and 1.5 at 15.7 eV."]}, "run_times": {"this_property": ["HSE06 single point (8 atoms, 4×4×4 k-mesh): 6 s on 16 vCPUs (AMD EPYC).", "r²SCAN single point with independent-particle optics, 2 runs (8 atoms, 6×6×6 k-mesh): 5 s (1 k-point for the optics, 17 empty bands) and 2.4 min (24 empty bands) on 4 vCPUs (AMD EPYC).", "Together these used 12 vCPU-minutes."]}}